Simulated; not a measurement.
{"formula": "TbTmCF2", "space_group": "P3m1", "property": "refractive index and optical absorption", "method": {"name": "r²SCAN by independent particles, moved to HSE06's gap, without excitons, local fields, phonons or spin–orbit coupling", "program": "our DFT code", "known_error": "We have no test with 4f electrons held in the core, and in our tests on 54 other crystals with direct gaps over 1.2 eV, it missed the refractive index measured below the gap by 3% on average."}, "notes": ["The 4f electrons of Tb and Tm are held in the core, so every transition from or to them is missing, and the real crystal can absorb light below these onsets.", "The onsets share the error of HSE06's gap. In our tests on six semiconductors with 4f electrons in the core, HSE06's gap was narrower than the measured one, mostly an edge of absorption, by 0.35 eV on average and by up to 0.6.", "The remaining notes are on the crystal's structure and ground state.", "Tb and Tm are calculated as trivalent, with their 4f electrons held in the core, so those moments and levels are left out. Their PAW files are pslibrary's, regenerated with an added f projector that was set by agreement with VASP.", "Tb's filled 4f level can really lie above the anions' bands, and narrow the gap greatly. Tm's empty 4f level may really lie below the conduction band, and narrow the gap.", "The gap in r²SCAN is typically 20 to 30% too narrow, by our tests."], "structure": {"cell": {"a": 3.636, "c": 6.253}, "sites": [["Tb", "1a", 0, 0, 0], ["Tm", "1b", "1/3", "2/3", 0.4288], ["C", "1c", "2/3", "1/3", 0.2158], ["F", "1a", 0, 0, 0.5904], ["F", "1b", "1/3", "2/3", 0.815]], "relaxed_in": "r²SCAN", "starting_structure": "a calculated one from the Open Quantum Materials Database"}, "values": {"refractive_index_at_long_wavelengths": 2.47, "electronic_permittivity": 6.13, "refractive_index_at_589_nm": 3.12, "refractive_index_at_589_nm_by_polarisation": {"across c": 3.39, "along c": 2.5}, "birefringence_at_long_wavelengths": 0.252, "birefringence_at_589_nm": 0.883, "abbe_number": null, "onset_of_direct_absorption_at_1_per_μm_eV": 2.14, "onset_above_band_gap_eV": 0.19, "onset_of_direct_absorption_at_10_per_μm_eV": 2.27, "direct_absorption_at_589_nm_per_μm": 0, "efficiency_of_an_ideal_solar_cell_0.5_μm_thick_by_direct_absorption_percent": 17.8}, "ground_state": {"method": "r²SCAN", "program": "our DFT code", "energy_above_hull_meV_per_atom": 4, "magnetic_order_without_4f_moments": "none"}, "notes_on_the_results": {"notes": ["Every transition is moved up by 0.55 eV, which makes the least direct gap 2.14 eV, as in HSE06. The band gap in HSE06 is 1.95 eV, and without phonons nothing is absorbed between the two.", "The transition across r²SCAN's least direct gap, at M, is allowed: its Kane energy 2|p|²/m is 1.24 eV, as a mean over polarisations (1.9 across c and 0.00 along c).", "Some polarisation reaches 1 per μm at 2.14 eV, and at 2.39 eV all of them do, a spread of 0.25 eV. By axis, it is first reached at 2.14 eV across c and 2.39 eV along c.", "Up to 9 eV, the mean ε₂, smoothed by 0.1 eV, has peaks of 5.2 at 2.8 eV, 5.8 at 4.1 eV, 4.0 at 5.4 eV and 7.1 at 8.1 eV.", "The mean index rises by 0.1978 from 656 to 486 nm, for an Abbe number of 10.8, which doesn't count, since the crystal absorbs at or near those wavelengths.", "Sunlight (AM1.5G) offers 15.8 mA/cm² above the band gap of 1.95 eV, of which a film 500 nm thick on a mirror, with no reflection at its front, absorbs 11.8 by direct transitions. With only the radiative loss of a perfect absorber with that gap, a film's efficiency would be 17.8%."]}, "run_times": {"this_property": ["Our DFT code, HSE06 single point with band energies (5 atoms, 243 k-points, bands at 4 k-points): 2.0 min on 16 vCPUs (Intel Xeon).", "Our DFT code, r²SCAN single point with independent-particle optics (5 atoms, 288 k-points, 46 bands, k·p interpolation between the k-points): 11 s on 4 vCPUs (AMD EPYC).", "Our DFT code, r²SCAN single point with independent-particle optics (5 atoms, 288 k-points, 1 k-point for the optics, 18 empty bands): 6 s on 4 vCPUs (AMD EPYC).", "Together these used 34 vCPU-minutes."]}}